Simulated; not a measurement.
{"formula": "Ag2CuO2", "space_group": "Immm", "property": "magnetocrystalline anisotropy and orbital moments", "method": {"name": "r²SCAN with spin–orbit coupling, by second variation with a local stand-in for r²SCAN's exchange–correlation kernel in the spins' response", "program": "dft", "known_error": "On 20 ferromagnetic metals in our tests, given their measured structures and orders, it had the measured easy direction for 15 and the anisotropy constant within a factor of two for 10, but another order can reverse its sign."}, "notes": ["These values belong to the calculated collinear order, which may well not be the real one, and another order would have others.", "The finest k-mesh has 1,280 points, with 145 empty bands and a smearing of 0.1 eV.", "In the calculated order, spins are opposed in half of the Cu–Cu pairs at 2.92 Å. The real crystal's pattern can be another.", "The remaining notes are on the crystal's structure and ground state.", "r²SCAN+U can choose the wrong magnetic order, or give one to a crystal that really has none."], "caution": "The crystal's structure or ground state is in some doubt; see the notes after the results.", "values": {"anisotropy_constant_MJ_per_m3": null}, "structure": {"cell": {"a": 2.919, "b": 4.425, "c": 10.011}, "sites": [["Ag", "4i", 0, 0, 0.3518], ["Cu", "2a", 0, 0, 0], ["O", "4j", 0.5, 0, 0.1315]], "relaxed_in": "r²SCAN+U (U = 3 eV on Cu)", "starting_structure": "a calculated one from the Materials Project"}, "ground_state": {"method": "r²SCAN+U", "program": "dft", "energy_above_hull_meV_per_atom": 49, "magnetic_order": "antiferromagnetic"}, "notes_on_the_results": {"notes": ["None of the figures below is given as a value, since it is an oxide or a halide that comes out as a metal, which is often false and then spoils the anisotropy.", "Spin–orbit coupling is added to the collinear state by second variation. In r²SCAN the spin moments within atomic spheres are Cu ±0.56; O ±0.18 and 0.00 μB. This calculation leaves out the U, so its moments and gap differ from the ground state's.", "The easiest direction comes out as [1 0 0.03]. Spins along [−0.40 0 1] cost 0.0025 meV per magnetic atom more, and along b, the hardest, 0.3454. The barrier between the first two is K = 0.006 MJ/m³, to within about 0.001 from the k-points and their smearing. The order has less symmetry than the crystal, and this is for the domain whose spins are reversed by the shortest step along [1 −1 1] and kept by that along [111].", "Orbital moments within atomic spheres, in second variation, with the spins along [1 0 0.03] and then along [−0.40 0 1], and positive where parallel to the atom's spin: Cu 0.023 and 0.023 μB.", "The remaining notes are on the crystal's structure and ground state.", "The crystal comes out as a metal with its U, which suits insulators: a U favours moments, and an order of charges or orbitals that would open a gap can be missed."]}, "run_times": {"this_property": ["r²SCAN single point with force-theorem magnetic anisotropy, 2 runs (20 atoms, 160 k-points, spin-polarised): 2.2 min and 17 min (1,280-point k-mesh for the non-self-consistent bands) on 16 vCPUs.", "pymatgen, Ewald sums of magnetic dipoles: 1 s on 4 vCPUs (Intel Xeon).", "Together these used 5.0 vCPU-hours."]}}